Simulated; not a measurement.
{"formula": "Ag2SnTe2Se", "space_group": "Cmc2_1", "property": "Mössbauer parameters", "of": {"nucleus": "119Sn"}, "method": {"name": "r²SCAN+rVV10", "program": "dft", "known_error": "In our tests its isomer shifts missed 27 measured ones by 0.12 mm/s on average, and its splittings were typically a quarter off, and too large for tin(II)."}, "notes": ["The parameters are for atoms at rest. Velocities are for the γ ray of 23.87 keV. The splitting has the sign of eQVzz, for the excited level's tabulated quadrupole moment Q of −132 mb (Stone, IAEA, INDC(NDS)-0833, 2021).", "The isomer shift is against CaSnO₃ or SnO₂, from the density at the nucleus by a straight line that is fitted to the measured shifts of 27 sites. How well it ranks similar crystals hasn't been tested.", "Spin–orbit coupling is left out, which can move the gradients at and beside Sn and Te. In our tests it moved some heavy elements' by next to nothing, and Bi's in Bi₂Se₃ by over half.", "The remaining notes are on the crystal's structure and ground state.", "The ground state's two gaps alone don't show whether spin–orbit coupling has inverted the bands.", "r²SCAN+rVV10 puts Cu's and Ag's filled d levels too high, so such a compound's gap is typically 0.6 to 1.1 eV too narrow, and can close."], "values": {"sites": {"Sn": {"isomer_shift_mm_per_s": 1.95, "quadrupole_splitting_mm_per_s": 1.1, "Vzz_1e21_V_per_m2": -12.6, "asymmetry": 0.57, "Vzz_axis": "along a"}}}, "structure": {"cell": {"a": 13.449, "b": 7.629, "c": 7.246}, "sites": [["Ag", "8b", 0.1559, 0.1683, 0], ["Sn", "4a", 0, 0.3402, 0.494], ["Te", "8b", 0.1681, 0.1746, 0.379], ["Se", "4a", 0, 0.3385, 0.8631]], "relaxed_in": "r²SCAN+rVV10", "starting_structure": "a calculated one from the Alexandria database"}, "ground_state": {"method": "r²SCAN+rVV10", "program": "dft", "energy_above_hull_meV_per_atom": 58, "magnetic_order": "none"}, "notes_on_the_results": {"notes": ["By Löwdin's projections, Sn's valence shell holds 1.38 s and 2.12 p electrons, of which the p orbital along the axis of Vzz holds 0.77 electrons, and the two across it 0.67 each on average. These counts move charge from anions to cations, so they compare only between sites with like neighbours, and to about 0.03 electron. In our tests an imbalance of under 0.2 electron followed the gradient poorly. In a few test crystals an s electron was worth about +3.6 mm/s of shift, and a p electron −0.4."]}, "run_times": {"this_property": ["r²SCAN+rVV10 single point with electric field gradients (12 atoms, 5×5×5 k-mesh): 31 s on 4 vCPUs (AMD EPYC).", "r²SCAN+rVV10 single point (12 atoms, 5×5×5 k-mesh): 52 s on 4 vCPUs (AMD EPYC).", "Together these used 5.5 vCPU-minutes."]}}